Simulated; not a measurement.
{"formula": "NbVS2", "space_group": "Pnma", "property": "magnetic moments under pressure", "method": {"name": "r²SCAN, from cells of slightly less and more volume with the shape and atoms relaxed, at 0 K", "program": "dft", "known_error": "In our tests of r²SCAN on three strongly magnetic metals, the net moment's fall with pressure was within 12% of the measured one in two of them, but three times too small in YFe₂, and in 29 crystals whose d ln m/d ln V was 1 or more, another meta-GGA found no magnetic order in half, and typically differed by a factor of two in the rest."}, "notes": ["The remaining notes are on the crystal's structure and ground state.", "Without a U, r²SCAN can turn an insulating sulfide or selenide with moments into a metal, as r²SCAN did GaV₄S₈ in our tests, though most such metals had no gap in HSE06 either.", "r²SCAN can give a metal moments that are too large, or that the real one lacks, and can choose the wrong order."], "values": {"log_moment_slope_with_log_volume": 5.21, "hydrostatic_bulk_modulus_GPa": 88.4}, "structure": {"cell": {"a": 5.674, "b": 3.249, "c": 13.756}, "sites": [["Nb", "4c", 0.0959, 0.25, 0.1905], ["V", "4c", 0.0664, 0.25, 0.4119], ["S", "4c", 0.2445, 0.25, 0.5653], ["S", "4c", 0.2408, 0.25, 0.8136]], "relaxed_in": "r²SCAN", "starting_structure": "a calculated one from the Alexandria database"}, "ground_state": {"method": "r²SCAN", "program": "dft", "energy_above_hull_meV_per_atom": 153, "magnetic_order": "antiferromagnetic"}, "notes_on_the_results": {"notes": ["With 2% less and more volume (steps of 0.02 in ln V), and the shape and atoms relaxed, in the same magnetic order, the pressure changes by +1.85 and −1.68 GPa, which is a bulk modulus of 88.4 GPa. Each 1% of volume changes a by 0.34%, b by 0.29% and c by 0.36%.", "The integral of the spin density's size, which is 0.52 μB per atom, changes by −11.10% when squeezed and by +9.76% when stretched, so d ln m/d ln V is 5.21."]}, "run_times": {"this_property": ["r²SCAN relaxation in a fixed cell, 6 runs (16 atoms, 360 k-points, spin-polarised): from 65 s (1 step) to 4.0 min (5 steps) on 16 vCPUs (Intel Xeon), summing to 15 min."]}}